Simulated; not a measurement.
{"formula": "FePd12Cu6", "space_group": "R-3", "property": "electric field gradients and quadrupole couplings", "method": {"name": "r²SCAN", "program": "our DFT code", "known_error": "In our tests on 74 crystals, none a known magnet or with a U, 83 quadrupole couplings lay typically 10% from the measured ones, but small ones can be far off, and in four salts with nearly degenerate d orbitals Fe's Mössbauer splittings were mostly 1.6 to 3 times too large."}, "notes": ["The gradients are for atoms at rest. Vzz is the tensor's principal value of largest size. A coupling is the size of eQVzz/h, for the isotope's tabulated quadrupole moment Q (Stone, IAEA, INDC(NDS)-0833, 2021). A site's number counts its element's sites in the structure's order.", "The gradients are those of the magnetic state, whose order, uneven filling of the orbitals or slight distortion can give a site a gradient or an asymmetry that the structure's symmetry forbids. Where it makes a site's atoms differ, the largest is given. An NQR line leaves out the hyperfine field of that order, which would split it.", "The remaining notes are on the crystal's structure and ground state.", "r²SCAN puts the magnetic metals Cr, Fe and Co too low in energy beside many of their compounds, so one that has been made can seem unstable, most of all where that element is among its competing phases.", "r²SCAN can give a metal moments that are too large, or that the real one lacks, and can choose the wrong order."], "caution": "Some of these results are doubtful; see the notes after them.", "values": {"sites": {"Fe": {"Vzz_1e21_V_per_m2": -0.18, "asymmetry": 0.0}, "Pd1": {"Vzz_1e21_V_per_m2": -1.91, "asymmetry": 0.94, "isotope": "105Pd", "quadrupole_coupling_size_MHz": 30.5, "highest_NQR_line_MHz": 8.15}, "Pd2": {"Vzz_1e21_V_per_m2": 1.76, "asymmetry": 0.78, "isotope": "105Pd", "quadrupole_coupling_size_MHz": 28.1, "highest_NQR_line_MHz": 7.7}, "Cu": {"Vzz_1e21_V_per_m2": 0.57, "asymmetry": 0.8, "Vzz_axis": "at 36° to its shortest bond (to Pd)", "isotope": "63Cu", "quadrupole_coupling_size_MHz": 3.04, "highest_NQR_line_MHz": 1.68}}}, "structure": {"cell": {"a": 11.725, "c": 6.622}, "sites": [["Fe", "3a", 0, 0, 0], ["Pd", "18f", 0.0148, 0.141, 0.6669], ["Pd", "18f", 0.0683, 0.561, 0.6706], ["Cu", "18f", 0.0348, 0.2811, 0.3307]], "relaxed_in": "r²SCAN", "starting_structure": "a calculated one from the Alexandria database"}, "ground_state": {"method": "r²SCAN", "program": "our DFT code", "energy_above_hull_meV_per_atom": 31, "magnetic_order": "ferromagnetic"}, "notes_on_the_results": {"notes": ["By Löwdin's projections, Cu's d orbitals hold 9.78 electrons, and dxy + dx²−y² − (dxz + dyz)/2 − dz² is 0.00, with z along the axis of Vzz. These counts move charge from anions to cations, so they compare only between sites with like neighbours, and to about 0.03 electron. A positive imbalance makes Vzz more positive, but uneven p orbitals, which aren't counted, often outweigh it.", "The gradient at Pd1 and Pd2 is what is left of large parts that cancel. In our repeats of gradients over 0.3 × 10²¹ V/m² that passed our other checks, our DFT code's and VASP's sizes differed by over a quarter at 3 of 36 sites of Pd and 12 of 55 of Pt.", "At Fe, Pd1 and Pd2, a coarser mesh of k-points may change the gradient by up to a quarter, or by 0.04 × 10²¹ V/m² where it is small.", "Where the asymmetry is near 1, Vzz's sign and axis say little."]}, "run_times": {"this_property": ["Our DFT code, r²SCAN single point with electric field gradients, 2 runs (19 atoms, spin-polarised): 43 s (392 k-points) and 5.3 min (864 k-points) on 16 vCPUs.", "Our DFT code, r²SCAN single point (19 atoms, 8×8×8 k-mesh, spin-polarised): 3.6 min on 16 vCPUs (Intel Xeon).", "Together these used 2.6 vCPU-hours."]}}